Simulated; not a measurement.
{"formula": "Na3Li3CdI8", "space_group": "R-3m", "property": "Bader charges", "method": {"name": "r²SCAN+rVV10, with Bader's analysis of the density", "program": "our DFT code", "known_error": "In our tests on over 100 crystals, our DFT code's and VASP's mean charges of an element differed by 0.01 e in the median, and by about 0.3 e at most, in perchlorates, where our DFT code's match a calculation with all the electrons."}, "notes": ["Sites are numbered by element in the order of the structure's list, and are given only where an element's atoms differ by 0.05 e or more.", "A Bader charge is not an oxidation state: in a salt it's usually smaller, and in an alloy it also counts how the atoms share the space.", "Our own script averages the atoms' charges, and gives any maximum of the density on a bond between two like atoms of a non-metal or metalloid to those atoms.", "The values leave out spin–orbit coupling.", "The remaining notes are on the crystal's structure and ground state.", "The gap of a halide in r²SCAN+rVV10 is typically 25 to 35% too narrow, by our tests.", "With spin–orbit coupling a gap in r²SCAN+rVV10 is usually too narrow, so it needn't be nearer the real one than the gap without."], "values": {"mean_charges_e": {"Na": 0.86, "Li": 0.91, "Cd": 0.91, "I": -0.78}, "charges_of_unlike_sites_e": {"I1": -0.89, "I2": -0.74}, "mean_basin_volumes_Å3": {"Na": 9.9, "Li": 4.3, "Cd": 18.8, "I": 50.6}}, "structure": {"cell": {"a": 8.643, "c": 21.694}, "sites": [["Na", "9d", 0.5, 0, 0.5], ["Li", "9e", 0.5, 0, 0], ["Cd", "3a", 0, 0, 0], ["I", "6c", 0, 0, 0.2557], ["I", "18h", 0.1671, 0.8329, 0.0776]], "relaxed_in": "r²SCAN+rVV10", "starting_structure": "a calculated one from the Alexandria database"}, "ground_state": {"method": "r²SCAN+rVV10", "program": "our DFT code", "energy_above_hull_meV_per_atom": 8, "magnetic_order": "none"}, "run_times": {"this_property": ["Our DFT code, r²SCAN+rVV10 single point with Bader charges (15 atoms, 108 k-points): 39 s on 4 vCPUs (Intel Xeon)."]}}